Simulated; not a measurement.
{"formula": "Li2TlScCl6", "space_group": "R-3", "property": "spin–orbit splittings at the band edges", "method": {"name": "r²SCAN with spin–orbit coupling", "program": "dft", "known_error": "In our tests on 11 semiconductors with no atom heavier than tellurium, r²SCAN's split-off energies were typically 5% under the measured ones (in Carrier and Wei, arXiv:cond-mat/0403409), while its gaps are usually too narrow, and its spin splittings have had only one test against measurement (Sakano et al., arXiv:1205.3005)."}, "notes": ["The bands, and so the gap, were made self-consistent with spin–orbit coupling, with no atom moved.", "The crystal has an inversion, which with time reversal keeps every level twofold, so no band's spins are split.", "Coordinates of k are in the reciprocal axes of the conventional cell.", "The remaining notes are on the crystal's structure and ground state.", "The gap of a halide in r²SCAN+rVV10 is typically 25 to 35% too narrow, by our tests."], "structure": {"cell": {"a": 6.334, "c": 22.45}, "sites": [["Li", "6c", 0, 0, 0.1703], ["Tl", "3a", 0, 0, 0], ["Sc", "3b", 0, 0, 0.5], ["Cl", "18f", -0.0025, 0.3236, 0.5623]], "relaxed_in": "r²SCAN+rVV10", "starting_structure": "a calculated one from the Alexandria database"}, "values": {"r²SCAN_gap_without_the_coupling_eV": 3.91, "r²SCAN_gap_with_the_coupling_eV": 3.82, "valence_top_at": "zone-boundary point k = (0, 0, 1.5)", "conduction_bottom_at": "zone-boundary point k = (0.5, 0, 0.5)", "valence_spin_splitting_meV": 0, "valence_spin_splitting_coefficient_α_eV_Å": 0, "conduction_split_off_energy_eV": 0.16, "conduction_spin_splitting_meV": 0, "conduction_spin_splitting_coefficient_α_eV_Å": 0}, "ground_state": {"method": "r²SCAN+rVV10", "program": "dft", "energy_above_hull_meV_per_atom": 26, "magnetic_order": "none"}, "notes_on_the_results": {"notes": ["Without the coupling, the conduction edge at the zone-boundary point k = (0.5, 0, 0.5) has three levels within 212 meV. With it, the second pair of levels there lies 149 meV higher than the first, and the third 281 meV higher. That fits one threefold level which the crystal field has split, with a split-off energy of 157 meV, though the levels' orbitals weren't examined.", "Without the coupling, the valence edge isn't a threefold level that lies clear of the other bands, so it gets no split-off energy."]}, "run_times": {"this_property": ["r²SCAN single point, 2 runs (10 atoms): 12 s (49 k-points) and 19 s (196 k-points) on 4 vCPUs (Intel Xeon).", "r²SCAN single point with band energies, 2 runs (10 atoms, 49 k-points): 7 s (bands at 33 k-points) and 29 s (bands at 64 k-points) on 4 vCPUs.", "r²SCAN+SOC single point with band energies (10 atoms, 49 k-points, with a search for the band edges over many further k-points): 18 s on 16 vCPUs (Intel Xeon).", "Together these used 9.3 vCPU-minutes."]}}